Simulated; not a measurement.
{"title": "Co-reactant's ligand exchange, on α-cristobalite SiO₂(101) with 4.9 single silanols per nm²: first SiH(NMe₂)₃ binds at O–H and loses NMe₂ as HNMe₂; and in this step Me₂NNH₂ replaces the grafted group's NMe₂ with NHNMe₂, releasing HNMe₂", "sort": "co-reactant's ligand exchange", "process": "Steps of this sort occur in a co-reactant's half-cycle of atomic layer deposition. These molecules and this surface are one of many combinations that were calculated for comparison, and need not be a working process.", "equation": "O–SiH(NMe₂)₂* + Me₂NNH₂ → O–SiH(NMe₂)(NHNMe₂)* + HNMe₂", "notation": "A star marks what is bound to the surface. The atoms before a grafted atom count the surface's hydrogens that its ligands have taken, and it may be bonded to more. NMe₂ is dimethylamido.", "surface": "α-cristobalite SiO₂(101) with 4.9 single silanols per nm², carrying the product of O–H* + SiH(NMe₂)₃ → O–SiH(NMe₂)₂* + HNMe₂. Its Si atom is bonded to one O of the face's own", "molecules": ["SiH(NMe₂)₃, tris(dimethylamino)silane (3DMAS)", "Me₂NNH₂, 1,1-dimethylhydrazine", "HNMe₂, dimethylamine"], "series": [{"series": "on α-cristobalite SiO₂(101) with 4.9 single silanols per nm²: first SiH(NMe₂)₃ binds at O–H and loses NMe₂ as HNMe₂; and in this step HY replaces the grafted group's NMe₂ with Y, releasing HNMe₂", "what_changes": "the molecule HY", "here": "Me₂NNH₂"}], "method": {"slab": "The slab was cut from the bulk crystal, with two sheets of tetrahedra. Its lowest layers are held at the bulk's places, and their cut bonds are capped with H. Its top was annealed with the learned potential PET-MAD-S 1.6, and r²SCAN+rVV10 then chose among several forms. The cell has r²SCAN+rVV10's own lattice constants. For this record DFT relaxed all but the 40 held atoms of the slab's 131 (Si₃₃C₄H₂₈N₂O₆₄), in a periodic cell of 12.86 by 12.86 Å at 99° (1.63 nm²) that is 25 Å high. Any DFT that went into making the slab beforehand, as for its lattice constants, was done in our DFT code, another plane-wave PAW code.", "dft": "Plane-wave PAW DFT in VASP 6.6.1, with a cutoff of 500 eV, the Γ point alone, Gaussian smearing of 0.01 eV and a dipole correction. Each gas is one molecule in a box, at the same cutoff. The PAW datasets are VASP's C_GW_new, H_GW, N_GW_new, O_GW_new and Si, whose projectors are applied in real space on slabs. Structures were converged on r²SCAN+rVV10's own forces, to 0.03 eV/Å unless a doubt says otherwise, by our optimiser, in which a learned potential only chooses the next point. Each energy is then a single point from a fresh start, with its total moment held at a whole number. Where a closed shell on a slab had orbitals that polarise easily, or a narrow gap, a start with opposed moments was tried too, and a triplet if that won, if the gap was narrow or, in r²SCAN+rVV10, if one atom had filled and empty levels close together. A molecule with a small gap was tried at other total moments. Other methods began from r²SCAN+rVV10's moments, and on a slab kept an open shell's total. The lowest state is given, and that search can miss a lower one. The values in HSE06-D3(BJ), rev-vdW-DF2 and RPBE are such single points on r²SCAN+rVV10's structures, and not those methods' own minima or saddles. RPBE has no dispersion term, so can put a state that dispersion binds, as it does a large adsorbed molecule, far too high. Short launches in RPBE start each run, seed its spins, and print the charges of r²SCAN+rVV10's orbitals, which they then hold still. Their energies and forces, of which VASP can warn, aren't used.", "search": "Paths were searched with the potential PET-MAD (PET-MAD-S 1.6, learned from r²SCAN without spin), with D3(BJ) added. From 6 choices of reacting atoms it relaxed 221 poses with the bonds half made, tried to climb from 32 of them to saddles, and drove the bonds from 20 other starts, and found 38 paths, repeats included. The choices were of these sorts: at the grafted Si, with the molecule's hydrogen going straight to the NMe₂; at the grafted Si, with the molecule's proton passed on by an OH bonded to one Si. A second learned potential made 172 further searches for saddles and relaxed 200 poses of the adsorbed gas. The path that is given began as the second potential's proposal. 5 of the lowest paths were then tried in DFT. The record gives one that runs downhill from the gas if there is one, and otherwise the lowest, preferring those without side reactions. Each saddle has a negative curvature in DFT, and was followed down on both sides. A lower path, or another reaction altogether, may exist. Any barrier between the gas and the path's start wasn't searched for in DFT.", "clusters": "A value “on a cluster” is the slab's in HSE06-D3(BJ), plus the named method's less HSE06-D3(BJ)'s on C4H22N4O2Si2, which is cut from each structure around the reacting atoms, with H on its 6 cut bonds. A gas is its own cluster. Those runs are PySCF's, all-electron and scalar-relativistic (X2C), with density fitting and no counterpoise correction. The functionals are in x2c-TZVPPall with added diffuse functions, and the VV10 and rVV10 terms are evaluated on densities that were converged without them. Whatever the cluster leaves out, such as most of a molecule's binding by dispersion, stays the hybrid's. As a test of the cut, the change from r²SCAN+rVV10 to HSE06-D3(BJ) in the barrier differs by 0.02 eV between cluster and slab, or 2% of that value. In six other cases, ωB97M-V's values on a cluster lay a mean 0.07 eV (6%) from its values on the whole slab in our DFT code, mostly binding more, and 0.19 eV (25%) for one adsorption.", "zero_point_terms": "They are harmonic, from the vibrations of 20 atoms at and around the reacting bonds, with all the others held. Each is for r²SCAN+rVV10's own states, and needn't suit a method whose value is between others. None is given for a value whose free molecule isn't wholly among those atoms. DFT's are from central differences of 0.03 Å, which soften the turning of an X–H, so that a free H₂'s or HF's reads up to about 200i cm⁻¹. "}, "known_errors": ["This sort of step missed our check against measurements. Against 4 measured apparent activation energies, of silanes with silica's OH and of water with Al–CH₃, with zero-point terms added, r²SCAN+rVV10 was off by 0.27 eV on average (31% of their mean size), and too low in 2. On the same structures the error was 0.26 eV (30%) in HSE06-D3(BJ), 0.28 eV (33%) in rev-vdW-DF2, 0.48 eV (56%) in RPBE. Of 5 differences over 0.3 eV between those cases, r²SCAN+rVV10 had the right sign in 3, and was off by 0.45 eV (55%) on average. One reference was measured in supercritical CO₂, and one is our slope through two measured rates. No barrier of a metal precursor, or on a nitride, was checked. As a rough test of energies, one molecule's ligand exchanges in r²SCAN+rVV10 released this share of a whole cycle's measured heat, which includes the film's condensation: 72% for Al₂O₃. These checks, and any counts of repeated searches, are from calculations in our DFT code, another code. On our DFT code's structures for 81 cases, VASP's barriers and energies differed from that code's by a mean 0.016 eV in r²SCAN+rVV10 (1.4% of their mean size), by 0.009 eV or less in HSE06-D3(BJ) and RPBE (under 1%), and by 0.031 eV in rev-vdW-DF2 (3%). In the 38 quickest of 64 cases that were repeated whole, r²SCAN+rVV10's values differed by a median 0.013 eV (1%). But three of those searches ended with another path or site, and had values up to fourfold, or 1.5 eV, apart.", "In 97 random steps of this kind, searched with one potential, a second search with twice the tries found a path more than 0.1 eV lower, or one with no barrier, in 16, where barriers averaged 0.9 eV. Three slower ones hadn't ended, and neither search can find a mechanism that wasn't among its routes.", "In our DFT code, a finer k-mesh moved barriers and reaction energies by under 0.01 eV on average (under 1%), and by 0.17 eV at most.", "Energies are electronic ones, extrapolated to no smearing, with no zero-point, thermal or entropy terms and no spin–orbit coupling. They hold for this slab and coverage, and the slab's size wasn't varied for this case."], "doubts": ["Some of these results are doubtful; see the notes after them."], "reacting_bonds": {"site_and_mechanism": "at the grafted Si, with the molecule's proton passed on by an OH bonded to one Si", "bonds_to_form": ["Si112–N135", "H142–O98", "H101–N124"], "bonds_to_break": ["N135–H142", "O98–H101"], "bonds_free_to_break_or_stay": ["Si112–N124"]}, "outcome": "4 saddles were found on the path.", "values": [{"quantity": "barrier", "definition": "The energy of saddle 2 less that of the adsorbed complex. It's the path's largest rise from a minimum to a later saddle. The path itself starts 0.47 eV above the latter, and no barrier between those two was calculated. In RPBE, another of the path's saddles or minima gives a larger value, which is the one given.", "eV": {"r²SCAN+rVV10": 1.24, "HSE06-D3(BJ)": 1.35, "rev-vdW-DF2": 1.18, "RPBE": 1.43, "ωB97M-V on a cluster": 1.32}, "agreement": "The slab's 3 methods with dispersion span 0.17 eV, or 14% of r²SCAN+rVV10's value.", "zero_point_term_to_add_eV": {"r²SCAN+rVV10": 0.06}}, {"quantity": "saddle's energy from the gas", "definition": "The energy of saddle 2 less that of the reactants apart. It's negative where the saddle lies below the gas's level. In RPBE, another of the path's saddles or minima gives a larger value, which is the one given.", "eV": {"r²SCAN+rVV10": 0.17, "HSE06-D3(BJ)": 0.28, "rev-vdW-DF2": 0.14, "RPBE": 1.1, "ωB97M-V on a cluster": 0.21}, "agreement": "The slab's 3 methods with dispersion agree on the sign, and span 0.14 eV, or 82% of r²SCAN+rVV10's value. RPBE, without dispersion, has the same sign as r²SCAN+rVV10."}, {"quantity": "reverse barrier", "definition": "The energy of saddle 2 less that of the path's end. It's the largest such rise on the way back from the path's end. In RPBE, another of the path's saddles or minima gives a larger value, which is the one given.", "eV": {"r²SCAN+rVV10": 0.92, "HSE06-D3(BJ)": 0.99, "rev-vdW-DF2": 0.81, "RPBE": 1.04, "ωB97M-V on a cluster": 0.99}, "agreement": "The slab's 3 methods with dispersion span 0.18 eV, or 20% of r²SCAN+rVV10's value.", "zero_point_term_to_add_eV": {"r²SCAN+rVV10": 0.06}}, {"quantity": "adsorption energy", "definition": "The energy of the adsorbed complex less that of the reactants apart. It's negative where the gas binds, before it reacts. Only places near the reacting sites were searched.", "eV": {"r²SCAN+rVV10": -1.07, "HSE06-D3(BJ)": -1.07, "rev-vdW-DF2": -1.04, "RPBE": -0.33, "ωB97M-V on a cluster": -1.11}, "agreement": "The slab's 3 methods with dispersion agree on the sign, and span 0.03 eV, or 3% of r²SCAN+rVV10's value. RPBE, without dispersion, has the same sign as r²SCAN+rVV10."}, {"quantity": "reaction energy", "definition": "The energy of the products apart less that of the reactants apart. It's negative where the step releases energy. The surface after was relaxed from this path's end, and may not be in its lowest form.", "eV": {"r²SCAN+rVV10": -0.03, "HSE06-D3(BJ)": 0.0, "rev-vdW-DF2": 0.02, "RPBE": 0.17, "ωB97M-V on a cluster": -0.05}, "agreement": "The slab's 3 methods with dispersion lie on both sides of zero, and span 0.05 eV."}, {"quantity": "reaction energy to the lowest product found", "definition": "The same equation's energy, to the lowest product of a separate search over sites and conformers, which a learned potential proposed and DFT relaxed. No path to that product was calculated. This case's series take this value. Its route or site, before it relaxed: at the grafted Si, with the molecule's hydrogen going straight to the NMe₂. In it Si112 is bonded to H113, O104, N135 and N115; N135 is bonded to H143, N133 and Si112.", "eV": {"r²SCAN+rVV10": -0.21, "HSE06-D3(BJ)": -0.21, "rev-vdW-DF2": -0.17, "RPBE": -0.02}, "agreement": "The slab's 3 methods with dispersion agree on the sign, and span 0.04 eV, or 19% of r²SCAN+rVV10's value."}, {"quantity": "reaction energy before anything leaves", "definition": "The energy of the path's end less that of the reactants apart.", "eV": {"r²SCAN+rVV10": -0.75, "HSE06-D3(BJ)": -0.71, "rev-vdW-DF2": -0.67, "RPBE": 0.06, "ωB97M-V on a cluster": -0.77}, "agreement": "The slab's 3 methods with dispersion agree on the sign, and span 0.08 eV, or 11% of r²SCAN+rVV10's value. RPBE, without dispersion, has the opposite sign to r²SCAN+rVV10."}, {"quantity": "desorption energy of what leaves", "definition": "The energy of the products apart less that of the path's end. It includes the surface's relaxation afterwards, and no barrier to it was searched for.", "eV": {"r²SCAN+rVV10": 0.72, "HSE06-D3(BJ)": 0.71, "rev-vdW-DF2": 0.7, "RPBE": 0.11, "ωB97M-V on a cluster": 0.72}, "agreement": "The slab's 3 methods with dispersion agree on the sign, and span 0.02 eV, or 3% of r²SCAN+rVV10's value. RPBE, without dispersion, has the same sign as r²SCAN+rVV10.", "zero_point_term_to_add_eV": {"r²SCAN+rVV10": -0.07}}], "notes": ["Where two minima follow each other on the path, the saddle between them wasn't located. They can differ in conformation or in bonding.", "No rate is given, since the barrier or the vibrations that were calculated don't support one.", "HSE06-D3(BJ)'s exact exchange is on VASP's coarser grid (PRECFOCK = Fast). "], "states": {"about": "All of these are r²SCAN+rVV10's, unless a key names another method. An atom's number is its place in the cell, and a bonded neighbour is any atom within about 1.3 times the sum of the covalent radii, which at a saddle can be a mere contact. Energies count from the surface before the step, with any arriving gas far away. An imaginary wavenumber is from DFT's curvature along a direction that the optimiser's model gave, so its size is roughly a lower limit. Stiff vibrations are the harmonic ones above 1300 cm⁻¹, of the atoms around the reacting bonds alone. A slab's gap and edges are those of the whole thin slab at its k-points, surface states and underside included, so they aren't the material's own. Where a molecule has no bound empty level, its LUMO is a state of its box. The dipole is the whole cell's, and is positive where its positive end is on top. Bader's charges are from VASP's smooth valence density, in basins that critic2 found, and in tests lay up to 0.23 e from those of our DFT code (about 6% of Si's, and 10% of H's). ", "in_order": [{"state": "the surface before the step", "is": "a minimum", "lengths_Å": {"H101–N124": 3.73, "O98–H101": 1.03, "Si112–N124": 1.69}, "bonded_neighbours_Å": {"O98": "H101 1.03, Si74 1.62", "H101": "O98 1.03", "Si112": "H113 1.48, O104 1.63, N124 1.69, N115 1.76", "N124": "C123 1.45, C125 1.45, Si112 1.69"}, "bader_charges_e": {"O98": -1.51, "H101": 0.65, "Si112": 3.01, "N124": -1.58}, "gap_eV": {"r²SCAN+rVV10": 4.43, "HSE06-D3(BJ)": 5.27}, "band_edges_from_the_vacuum_eV": {"r²SCAN+rVV10": {"highest_filled": -5.45, "lowest_empty": -1.02}, "HSE06-D3(BJ)": {"highest_filled": -6.13, "lowest_empty": -0.86}}, "dipole_e_Å": 0.43}, {"state": "the arriving gas", "is": "a molecule of C₂H₈N₂", "lengths_Å": {"N135–H142": 1.03}, "stiff_vibrations_per_cm": [1322, 1647, 3287, 3500], "bonded_neighbours_Å": {"N135": "H143 1.01, H142 1.03, N133 1.43", "H142": "N135 1.03"}, "bader_charges_e": {"N135": -0.8, "H142": 0.36}, "homo_lumo_gap_eV": {"r²SCAN+rVV10": 5.07, "HSE06-D3(BJ)": 5.54}}, {"state": "the adsorbed complex", "is": "a minimum off the path, the lowest that was found with the gas whole, which may lie at another site", "energy_eV": -1.07, "lengths_Å": {"N135–H142": 1.02, "N133–H103": 1.59, "N135–H109": 1.78}, "bonded_neighbours_Å": {"H103": "O100 1.02", "H109": "O105 0.99", "N133": "N135 1.43, C134 1.46, C132 1.46", "N135": "H142 1.02, H143 1.02, N133 1.43", "H142": "N135 1.02"}, "bader_charges_e": {"H103": 0.65, "H109": 0.7, "N133": -0.78, "N135": -0.82, "H142": 0.47, "sum over the atoms from the gas": 0.13}, "gap_eV": {"r²SCAN+rVV10": 4.51, "HSE06-D3(BJ)": 5.15}, "dipole_e_Å": 0.84}, {"state": "the path's start", "is": "a minimum", "energy_eV": -0.6, "lengths_Å": {"Si112–N135": 6.7, "H142–O98": 5.08, "H101–N124": 1.74, "N135–H142": 1.02, "O98–H101": 1.01, "Si112–N124": 1.76}}, {"state": "saddle 1", "is": "a saddle", "energy_eV": -0.51, "lengths_Å": {"Si112–N135": 6.55, "H142–O98": 5.1, "H101–N124": 1.25, "N135–H142": 1.02, "O98–H101": 1.26, "Si112–N124": 1.8}, "angles_deg": {"H142–N135–Si112": 90, "N124–Si112–N135": 60, "N135–H142–O98": 54, "H101–O98–H142": 107, "O98–H101–N124": 172, "Si112–N124–H101": 107}, "imaginary_wavenumber_per_cm": 478, "bonded_neighbours_Å": {"O98": "H101 1.26, Si74 1.60", "H101": "N124 1.25, O98 1.26", "Si112": "H113 1.48, O104 1.62, N115 1.68, N124 1.80", "N124": "H101 1.25, C123 1.48, C125 1.49, Si112 1.80", "N135": "H142 1.02, H143 1.02, N133 1.46", "H142": "N135 1.02"}, "bader_charges_e": {"O98": -1.52, "H101": 0.59, "Si112": 3.01, "N124": -1.46, "N135": -0.85, "H142": 0.45}, "gap_eV": {"r²SCAN+rVV10": 4.2, "HSE06-D3(BJ)": 4.93}, "dipole_e_Å": 0.79}, {"state": "intermediate 1", "is": "a minimum", "energy_eV": -0.53, "lengths_Å": {"Si112–N135": 6.62, "H142–O98": 5.16, "H101–N124": 1.12, "N135–H142": 1.02, "O98–H101": 1.45, "Si112–N124": 1.83}}, {"state": "intermediate 2", "is": "a minimum", "energy_eV": 0.07, "lengths_Å": {"Si112–N135": 3.6, "H142–O98": 1.92, "H101–N124": 1.1, "N135–H142": 1.03, "O98–H101": 3.6, "Si112–N124": 1.84}}, {"state": "saddle 2", "is": "a saddle", "energy_eV": 0.17, "lengths_Å": {"Si112–N135": 2.6, "H142–O98": 1.73, "H101–N124": 1.06, "N135–H142": 1.05, "O98–H101": 3.65, "Si112–N124": 1.88}, "angles_deg": {"H142–N135–Si112": 104, "N124–Si112–N135": 73, "N135–H142–O98": 168, "H101–O98–H142": 35, "O98–H101–N124": 113, "Si112–N124–H101": 109}, "bonded_neighbours_Å": {"O98": "Si74 1.58", "H101": "N124 1.06", "Si112": "H113 1.49, O104 1.61, N115 1.70, N124 1.88", "N124": "H101 1.06, C123 1.48, C125 1.49, Si112 1.88", "N135": "H143 1.03, H142 1.05, N133 1.44", "H142": "N135 1.05"}, "bader_charges_e": {"O98": -1.55, "H101": 0.53, "Si112": 3.0, "N124": -1.43, "N135": -0.9, "H142": 0.54}, "gap_eV": {"r²SCAN+rVV10": 4.96, "HSE06-D3(BJ)": 5.37}, "dipole_e_Å": 1.45}, {"state": "intermediate 3", "is": "a minimum", "energy_eV": -0.08, "lengths_Å": {"Si112–N135": 2.01, "H142–O98": 1.73, "H101–N124": 1.03, "N135–H142": 1.06, "O98–H101": 2.03, "Si112–N124": 1.99}}, {"state": "saddle 3", "is": "a saddle", "energy_eV": 0.09, "lengths_Å": {"Si112–N135": 1.87, "H142–O98": 1.18, "H101–N124": 1.02, "N135–H142": 1.35, "O98–H101": 2.45, "Si112–N124": 2.13}, "angles_deg": {"H142–N135–Si112": 109, "N124–Si112–N135": 82, "N135–H142–O98": 174, "H101–O98–H142": 60, "O98–H101–N124": 135, "Si112–N124–H101": 110}, "imaginary_wavenumber_per_cm": 389, "bonded_neighbours_Å": {"O98": "H142 1.18, Si74 1.61", "H101": "N124 1.02", "Si112": "H113 1.50, O104 1.65, N115 1.75, N135 1.87, N124 2.13", "N124": "H101 1.02, C123 1.47, C125 1.47, Si112 2.13", "N135": "H143 1.03, H142 1.35, N133 1.45, Si112 1.87", "H142": "O98 1.18, N135 1.35"}, "bader_charges_e": {"O98": -1.51, "H101": 0.48, "Si112": 2.99, "N124": -1.28, "N135": -1.11, "H142": 0.59}, "gap_eV": {"r²SCAN+rVV10": 4.21, "HSE06-D3(BJ)": 4.94}, "dipole_e_Å": 0.69}, {"state": "intermediate 4", "is": "a minimum", "energy_eV": -0.46, "lengths_Å": {"Si112–N135": 1.78, "H142–O98": 1.02, "H101–N124": 1.02, "N135–H142": 1.69, "O98–H101": 2.25, "Si112–N124": 2.18}}, {"state": "saddle 4", "is": "a saddle", "energy_eV": -0.36, "lengths_Å": {"Si112–N135": 1.75, "H142–O98": 1.0, "H101–N124": 1.01, "N135–H142": 1.8, "O98–H101": 2.96, "Si112–N124": 2.92}, "angles_deg": {"H142–N135–Si112": 105, "N124–Si112–N135": 87, "N135–H142–O98": 173, "H101–O98–H142": 73, "O98–H101–N124": 115, "Si112–N124–H101": 120}, "bonded_neighbours_Å": {"O98": "H142 1.00, Si74 1.63", "H101": "N124 1.01", "Si112": "H113 1.47, O104 1.62, N135 1.75, N115 1.77", "N124": "H101 1.01, C123 1.46, C125 1.46", "N135": "H143 1.03, N133 1.44, Si112 1.75", "H142": "O98 1.00"}, "bader_charges_e": {"O98": -1.5, "H101": 0.41, "Si112": 3.0, "N124": -1.14, "N135": -1.23, "H142": 0.66}, "gap_eV": {"r²SCAN+rVV10": 4.39, "HSE06-D3(BJ)": 5.24}, "dipole_e_Å": 0.48}, {"state": "intermediate 5", "is": "a minimum", "energy_eV": -0.7, "lengths_Å": {"Si112–N135": 1.74, "H142–O98": 0.99, "H101–N124": 1.02, "N135–H142": 1.89, "O98–H101": 5.83, "Si112–N124": 4.93}}, {"state": "the path's end", "is": "a minimum", "energy_eV": -0.75, "lengths_Å": {"Si112–N135": 1.74, "H142–O98": 0.98, "H101–N124": 1.01, "N135–H142": 1.91, "O98–H101": 5.35, "Si112–N124": 4.59}, "bonded_neighbours_Å": {"O98": "H142 0.98, Si74 1.61", "H101": "N124 1.01", "Si112": "H113 1.48, O104 1.62, N115 1.73, N135 1.74", "N124": "H101 1.01, C123 1.46, C125 1.46", "N135": "H143 1.03, N133 1.44, Si112 1.74", "H142": "O98 0.98"}, "bader_charges_e": {"O98": -1.49, "H101": 0.42, "Si112": 3.01, "N124": -1.17, "N135": -1.23, "H142": 0.65}, "gap_eV": {"r²SCAN+rVV10": 4.86, "HSE06-D3(BJ)": 5.51}, "dipole_e_Å": 0.88}, {"state": "the surface after the step", "is": "a minimum", "lengths_Å": {"Si112–N135": 1.74, "H142–O98": 1.0, "N135–H142": 1.83}, "stiff_vibrations_per_cm": [1400, 2243, 3104, 3317], "bonded_neighbours_Å": {"O98": "H142 1.00, Si74 1.62", "Si112": "H113 1.48, O104 1.62, N115 1.74, N135 1.74", "N135": "H143 1.03, N133 1.44, Si112 1.74", "H142": "O98 1.00"}, "bader_charges_e": {"O98": -1.5, "Si112": 3.0, "N135": -1.22, "H142": 0.66}, "gap_eV": {"r²SCAN+rVV10": 4.63, "HSE06-D3(BJ)": 5.52}, "band_edges_from_the_vacuum_eV": {"r²SCAN+rVV10": {"highest_filled": -5.67, "lowest_empty": -1.04}, "HSE06-D3(BJ)": {"highest_filled": -6.42, "lowest_empty": -0.9}}, "dipole_e_Å": 0.38}, {"state": "the leaving gas", "is": "a molecule of C₂H₇N", "lengths_Å": {"H101–N124": 1.01}, "bonded_neighbours_Å": {"H101": "N124 1.01", "N124": "H101 1.01, C125 1.45, C123 1.45"}, "bader_charges_e": {"H101": 0.39, "N124": -1.14}, "homo_lumo_gap_eV": {"r²SCAN+rVV10": 5.13, "HSE06-D3(BJ)": 5.61}}]}, "structures": {"about": "Positions in Å of the reacting groups and the atoms that hold them, with the vacuum along +z. The slab is periodic in its plane, so two bonded atoms may be printed a cell apart. The minima and saddles are r²SCAN+rVV10's.", "the path's start": "Si74 1.18 10.70 12.39; O98 1.21 11.52 13.78; H101 1.98 11.73 14.41; O104 4.90 11.47 14.19; Si112 4.34 11.22 15.71; H113 5.39 11.68 16.64; N115 3.93 9.65 16.17; C123 1.97 12.01 16.88; N124 2.92 12.25 15.78; C125 3.31 13.67 15.77; H126 1.65 10.97 16.88; H127 1.09 12.64 16.74; H128 2.41 12.24 17.86; H129 3.89 13.93 16.67; H130 3.91 13.91 14.89; H131 2.42 14.31 15.75; C132 -1.58 10.47 15.96; N133 -1.19 9.09 16.26; C134 -1.89 8.61 17.44; N135 -1.65 8.27 15.14; H136 -1.30 11.09 16.82; H137 -2.66 10.57 15.77; H138 -1.02 10.82 15.09; H139 -2.99 8.67 17.33; H140 -1.61 7.57 17.63; H141 -1.59 9.21 18.29; H142 -1.26 7.34 15.29; H143 -1.16 8.63 14.32", "saddle 1": "Si74 1.18 10.77 12.43; O98 1.29 11.62 13.77; H101 2.10 11.91 14.68; O104 4.85 11.50 14.18; Si112 4.26 11.19 15.66; H113 5.22 11.70 16.66; N115 3.84 9.62 16.12; C123 1.86 11.92 16.83; N124 2.77 12.20 15.70; C125 3.17 13.63 15.72; H126 1.49 10.90 16.77; H127 1.01 12.61 16.77; H128 2.37 12.07 17.79; H129 3.81 13.83 16.58; H130 3.71 13.89 14.80; H131 2.28 14.26 15.77; C132 -1.56 10.57 15.88; N133 -1.20 9.20 16.23; C134 -1.97 8.76 17.39; N135 -1.62 8.35 15.12; H136 -1.33 11.21 16.74; H137 -2.62 10.68 15.62; H138 -0.95 10.91 15.04; H139 -3.06 8.83 17.22; H140 -1.71 7.72 17.62; H141 -1.69 9.38 18.24; H142 -1.20 7.43 15.28; H143 -1.13 8.71 14.29", "saddle 2": "Si74 1.19 10.79 12.42; O98 1.31 11.71 13.70; H101 3.09 12.86 16.67; O104 4.85 11.68 14.21; Si112 5.20 12.03 15.75; H113 6.34 12.98 15.73; N115 5.73 10.82 16.81; C123 4.55 13.89 17.71; N124 4.02 13.32 16.45; C125 3.80 14.39 15.44; H126 4.71 13.09 18.43; H127 3.83 14.61 18.11; H128 5.50 14.39 17.51; H129 4.77 14.82 15.15; H130 3.32 13.97 14.56; H131 3.16 15.17 15.86; C132 0.63 11.29 16.73; N133 2.07 11.48 16.94; C134 2.49 10.87 18.19; N135 2.85 10.92 15.87; H136 0.08 11.82 17.52; H137 0.36 10.22 16.77; H138 0.36 11.68 15.75; H139 2.28 9.78 18.21; H140 3.57 11.01 18.32; H141 1.96 11.34 19.02; H142 2.38 11.24 14.98; H143 2.75 9.90 15.87", "saddle 3": "Si74 1.24 10.69 12.41; O98 1.51 11.48 13.78; H101 2.26 12.77 15.73; O104 4.80 11.56 14.19; Si112 4.52 11.38 15.81; H113 5.38 12.43 16.43; N115 5.48 10.10 16.54; C123 2.97 13.20 17.58; N124 3.16 12.98 16.14; C125 3.71 14.21 15.52; H126 2.42 12.36 18.01; H127 2.42 14.13 17.77; H128 3.96 13.28 18.05; H129 4.73 14.34 15.87; H130 3.70 14.12 14.44; H131 3.11 15.08 15.81; C132 0.76 9.66 16.16; N133 1.95 10.36 16.63; C134 2.45 9.72 17.84; N135 2.93 10.42 15.56; H136 0.04 9.63 16.98; H137 0.99 8.62 15.86; H138 0.32 10.19 15.32; H139 2.58 8.63 17.72; H140 3.40 10.15 18.14; H141 1.72 9.88 18.64; H142 2.22 10.98 14.57; H143 3.15 9.47 15.23", "saddle 4": "Si74 1.25 10.63 12.34; O98 1.45 11.42 13.75; H101 2.13 13.50 15.75; O104 4.81 11.79 14.31; Si112 4.59 10.95 15.68; H113 4.77 11.70 16.93; N115 5.93 9.81 15.62; C123 2.77 13.37 17.65; N124 3.01 13.35 16.22; C125 3.92 14.42 15.81; H126 2.05 12.59 17.91; H127 2.40 14.34 18.02; H128 3.70 13.15 18.18; H129 4.93 14.20 16.19; H130 3.97 14.48 14.73; H131 3.62 15.41 16.20; C132 0.87 9.66 16.37; N133 2.21 10.11 16.77; C134 2.72 9.25 17.82; N135 3.06 10.09 15.61; H136 0.24 9.66 17.26; H137 0.89 8.64 15.95; H138 0.45 10.34 15.64; H139 2.81 8.19 17.50; H140 3.70 9.61 18.14; H141 2.04 9.30 18.68; H142 2.07 11.00 14.41; H143 3.15 9.15 15.21", "the path's end": "Si74 1.24 10.60 12.39; O98 1.46 11.18 13.88; H101 2.28 15.49 16.95; O104 4.81 11.72 14.25; Si112 4.76 10.86 15.62; H113 4.69 11.80 16.76; N115 6.22 9.93 15.63; C123 2.12 13.46 16.81; N124 2.44 14.77 16.25; C125 3.81 14.86 15.74; H126 1.10 13.47 17.21; H127 2.81 13.15 17.61; H128 2.15 12.72 16.01; H129 3.91 14.18 14.89; H130 4.00 15.87 15.39; H131 4.55 14.58 16.50; C132 1.18 9.61 16.64; N133 2.58 9.91 16.92; C134 3.13 8.96 17.87; N135 3.32 9.90 15.69; H136 0.63 9.60 17.59; H137 1.05 8.62 16.16; H138 0.75 10.37 16.00; H139 3.15 7.93 17.47; H140 4.14 9.25 18.14; H141 2.51 8.97 18.77; H142 2.14 10.74 14.44; H143 3.36 8.97 15.26"}, "notes_on_the_results": {"doubts": ["The path's start lies 0.47 eV above the adsorbed complex. No path up to it was converged, so a higher saddle may lie there. Or a much easier way may start from that complex.", "Intermediate 2 lies 0.59 eV above intermediate 1. No path up to it was converged, so a higher saddle may lie there."]}, "run_times": ["search for the lowest product with the learned potential PET-MAD and D3(BJ), 2 runs (141 to 143 atoms): 844 to 885 s each on 16 vCPUs (AMD EPYC, Intel Xeon).", "first guesses at the step's saddles with the learned potential PET-MAD and D3(BJ), 2 runs (141 to 143 atoms): 659 to 721 s each on 16 vCPUs (AMD EPYC).", "relaxations with a learned potential, and not DFT, 3 runs (131 to 143 atoms): 20 to 60 s each on one shared H100.", "checks of the proposed structures with the learned potential PET-MAD and D3(BJ), 3 runs (141 to 143 atoms): 99 to 262 s each on 8 vCPUs (AMD EPYC, Intel Xeon).", "search for the step's paths with the learned potential PET-MAD and D3(BJ) (143 atoms): 6,951 s on 16 vCPUs (AMD EPYC).", "searches for saddles and their ends with a learned potential, and not DFT, 3 runs (143 atoms): 25 to 127 s each on one shared H100.", "single points of a molecule or a capped cluster in HSE06-D3(BJ), ωB97M-V, r²SCAN+rVV10, in a triple-zeta basis, in PySCF, 4 runs (10 to 24 atoms): 36 to 128 s each on 8 vCPUs (AMD EPYC, Intel Xeon).", "single points of a molecule or a capped cluster in HSE06-D3(BJ), ωB97M-V, r²SCAN+rVV10, in a triple-zeta basis, in PySCF, 6 runs (34 atoms): 234 to 359 s each on 16 vCPUs (AMD EPYC)."]}